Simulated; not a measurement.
{"formula": "Na2LiPaSe4", "space_group": "P2/m", "property": "band gap", "method": {"name": "HSE06, without phonons or spin–orbit coupling, but for the values that name the coupling", "program": "dft", "known_error": "In our three tests on gaps that end in an empty f level, HSE06 without spin–orbit coupling lay 0 to 1.1 eV above the measured optical gap."}, "notes": ["HSE06's band edges were sought on its k-mesh, at points where the ground state's bands lie at or near their edges, and where its own levels pointed to a narrower gap. So a place that symmetry doesn't fix is usually taken from those bands, and is only rough.", "The change that spin–orbit coupling makes to the gap is from HSE06 made self-consistent with it.", "Coordinates of k are in the reciprocal axes of the conventional cell.", "The remaining notes are on the crystal's structure and ground state.", "Few compounds of Pa have been made, so a missing competing phase is likelier than usual."], "structure": {"cell": {"a": 6.837, "b": 4.17, "c": 7.143, "beta": 108.16}, "sites": [["Na", "1a", 0, 0, 0], ["Na", "1e", 0.5, 0.5, 0], ["Li", "1f", 0, 0.5, 0.5], ["Pa", "1g", 0.5, 0, 0.5], ["Se", "2m", 0.2535, 0, 0.7273], ["Se", "2n", 0.2579, 0.5, 0.2739]], "relaxed_in": "r²SCAN+rVV10", "starting_structure": "a calculated one from the Alexandria database"}, "values": {"band_gap_eV": 2.23, "gap_type": "indirect, but nearly direct", "valence_top_at": "near k = (0.32, 0.17, 0.35)", "conduction_bottom_at": "near k = (0.4, 0.38, −0.35)", "least_direct_gap_eV": 2.25, "least_direct_gap_at": "zone-boundary point k = (0.5, 0.5, −0.5)", "band_gap_with_spin_orbit_eV": 2.07, "least_direct_gap_with_spin_orbit_eV": 2.09}, "ground_state": {"method": "r²SCAN+rVV10", "program": "dft", "energy_above_hull_meV_per_atom": 23, "band_gap_eV": 1.38, "band_gap_with_spin_orbit_eV": 1.19, "magnetic_order": "none"}, "run_times": {"this_property": ["HSE06 single point with band energies, 2 runs (8 atoms): 26 s (16 k-points, bands at 2 k-points) and 2.5 min (80 k-points, bands at 8 k-points) on 16 vCPUs.", "HSE06+SOC single point with band energies (8 atoms, 16 k-points, bands at 2 k-points): 78 s on 16 vCPUs (AMD EPYC).", "Together these used 67 vCPU-minutes."]}}